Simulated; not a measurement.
{"formula": "Pd2CrSe6", "space_group": "C2/m", "property": "electric field gradients and quadrupole couplings", "method": {"name": "r²SCAN+rVV10", "program": "dft", "known_error": "In our tests on 74 crystals, none a known magnet or with a U, 83 quadrupole couplings lay typically 10% from the measured ones, but small ones can be far off, and in four salts with nearly degenerate d orbitals Fe's Mössbauer splittings were mostly 1.6 to 3 times too large."}, "notes": ["The gradients are for atoms at rest. Vzz is the tensor's principal value of largest size. A coupling is the size of eQVzz/h, for the isotope's tabulated quadrupole moment Q (Stone, IAEA, INDC(NDS)-0833, 2021). A site's number counts its element's sites in the structure's order.", "The gradients are those of the magnetic state, whose order, uneven filling of the orbitals or slight distortion can give a site a gradient or an asymmetry that the structure's symmetry forbids. Where it makes a site's atoms differ, the largest is given. An NQR line leaves out the hyperfine field of that order, which would split it.", "The remaining notes are on the crystal's structure and ground state.", "Without a U, r²SCAN+rVV10 can turn an insulating sulfide or selenide with moments into a metal, as r²SCAN did GaV₄S₈ in our tests, though most such metals had no gap in HSE06 either.", "r²SCAN+rVV10 can give a metal moments that are too large, or that the real one lacks, and can choose the wrong order."], "caution": "Some of these results are doubtful; see the notes after them.", "structure": {"cell": {"a": 10.995, "b": 3.759, "c": 11.061, "beta": 122.23}, "sites": [["Pd", "4i", 0.3348, 0, 0.6694], ["Cr", "2a", 0, 0, 0], ["Se", "4i", 0.0996, 0, 0.4354], ["Se", "4i", 0.2395, 0, 0.2318], ["Se", "4i", 0.4278, 0, 0.0998]], "relaxed_in": "r²SCAN+rVV10", "starting_structure": "a calculated one from the Alexandria database"}, "values": {"sites": {"Pd": {"Vzz_1e21_V_per_m2": null}, "Cr": {"Vzz_1e21_V_per_m2": 1.96, "asymmetry": 0.14, "Vzz_axis": "at 52° to its shortest bond (to Se)", "isotope": "53Cr", "quadrupole_coupling_size_MHz": 7.1, "highest_NQR_line_MHz": 3.56}, "Se1": {"Vzz_1e21_V_per_m2": 6.63, "asymmetry": 0.49}, "Se2": {"Vzz_1e21_V_per_m2": -28.3, "asymmetry": 0.57}, "Se3": {"Vzz_1e21_V_per_m2": -15.0, "asymmetry": 0.81}}}, "ground_state": {"method": "r²SCAN+rVV10", "program": "dft", "energy_above_hull_meV_per_atom": 44, "magnetic_order": "ferromagnetic", "kind_of_order_is_decided_in_this_method": false}, "notes_on_the_results": {"notes": ["In 10²¹ V/m², Vzz comes out as +1.91 (asymmetry 0.15) at Pd. That isn't given as a value, since it's what is left of large parts that cancel, on which our codes have disagreed.", "By Löwdin's projections, Cr's d orbitals hold 4.77 electrons, and dxy + dx²−y² − (dxz + dyz)/2 − dz² is +0.03, with z along the axis of Vzz. These counts move charge from anions to cations, so they compare only between sites with like neighbours, and to about 0.03 electron. A positive imbalance makes Vzz more positive, but uneven p orbitals, which aren't counted, often outweigh it.", "At Se1, Se2 and Se3, a coarser mesh of k-points may change the gradient by up to a quarter, or by 0.04 × 10²¹ V/m² where it is small.", "Where the asymmetry is near 1, Vzz's sign and axis say little.", "The remaining notes are on the crystal's structure and ground state.", "The magnetic order is undecided, since the lowest states are too close to rank with confidence."]}, "run_times": {"this_property": ["r²SCAN+rVV10 single point with electric field gradients, 2 runs (9 atoms, spin-polarised): 93 s (960 k-points) and 2.9 min (2,304 k-points) on 16 vCPUs (AMD EPYC).", "r²SCAN+rVV10 single point (9 atoms, 784 k-points, spin-polarised): 92 s on 16 vCPUs (AMD EPYC).", "Together these used 95 vCPU-minutes."]}}